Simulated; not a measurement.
{"formula": "Zr6Pt7Ga16", "space_group": "Fm-3m", "property": "orbital make-up of the electronic states", "method": {"name": "r²SCAN, with Löwdin's projections of the states", "program": "our DFT code", "known_error": "In our tests on 61 crystals, our DFT code and VASP agreed within 0.05 eV on a centre and 1 point on a share nine times in ten, but another choice of orbitals often changes a share by 10 to 60% of itself, and typically moves a centre by 0.1 eV, or by 0.3 for an early metal's d and 0.7 for a metal's p."}, "notes": ["Our DFT code projects the states on free atoms' orbitals, made orthogonal by Löwdin's method, and our own script averages over energy, so counts and shares are approximate.", "A shell's centre is the mean energy of the middle 80% of its filled states, over all its element's atoms, and its marks are the means around their 10% and 90% points. Its count includes its share of the bonds, so a formally empty shell has one too.", "Energies are from the Fermi level, and states are counted down to −12 eV, or −17 for Zr 4d, Ga 4s and Ga 4p. A shell may have gaps between its marks, so its centre is a mean and needn't be a level. Weight in a distant band can pull a mark far out, and the centre too.", "Densities of states are of both spins, and are converged to about 5%, except beside narrow peaks and in dips. Those at the Fermi level are averaged over about 0.1 eV, so beside a steep edge they take in its tail.", "The rest of the states lies in shells that aren't named, such as most elements' outer s, or in no orbital, as between the atoms. Most metals' empty p shells aren't projected on, so their neighbours' counts and shares take in part of that weight.", "These states are calculated without spin–orbit coupling, which would split Pt 5d."], "structure": {"cell": {"a": 12.437}, "sites": [["Zr", "24e", 0.3013, 0, 0], ["Pt", "4a", 0, 0, 0], ["Pt", "24d", 0, 0.25, 0.25], ["Ga", "32f", 0.1227, 0.1227, 0.1227], ["Ga", "32f", 0.3459, 0.3459, 0.3459]], "relaxed_in": "r²SCAN", "starting_structure": "a calculated one from the Materials Project"}, "values": {"filled_shells": {"Zr 4d": {"electrons_per_atom": 3.1, "centre_eV": -2.42, "lower_mark_eV": -6.8, "upper_mark_eV": -0.7}, "Pt 5d": {"electrons_per_atom": 8.9, "centre_eV": -4.61, "lower_mark_eV": -6.5, "upper_mark_eV": -2.5}, "Ga 4s": {"electrons_per_atom": 1.1, "centre_eV": -7.56, "lower_mark_eV": -10.6, "upper_mark_eV": -2.4}, "Ga 4p": {"electrons_per_atom": 2.2, "centre_eV": -4.39, "lower_mark_eV": -9.0, "upper_mark_eV": -1.2}}, "states_at_the_fermi_level_per_eV_per_atom": 0.3, "mean_states_per_eV_per_atom_in_ranges_from_the_fermi_level": {"−1.5 to 0 eV": 0.38, "−0.3 to 0 eV": 0.2, "0 to 0.3 eV": 0.3, "0 to 1.5 eV": 0.51}, "shares_at_the_fermi_level_percent": {"Zr 4d": 40, "Ga 4p": 32, "Pt 5d": 14, "Ga 4s": 9, "the rest": 6}, "states_at_the_fermi_level_per_eV_per_atom_of_its_element": {"Zr 4d": 0.57, "Pt 5d": 0.17, "Ga 4s": 0.046, "Ga 4p": 0.17}}, "ground_state": {"method": "r²SCAN", "program": "our DFT code", "energy_above_hull_meV_per_atom": 62, "magnetic_order": "none"}, "notes_on_the_results": {"notes": ["Within 1.5 eV of the Fermi level the density of states, per eV and atom and averaged over about 0.1 eV, is highest (0.91) at +0.80 eV. Within 1.5 eV of the Fermi level it is lowest (0.18) at −0.40 eV."]}, "run_times": {"this_property": ["Our DFT code, r²SCAN single point with density of states (29 atoms, 5×5×5 k-mesh, 9×9×9 k-mesh for the density of states): 43 s on 16 vCPUs (AMD EPYC)."]}}